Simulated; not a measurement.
{"layers_of": "CH3", "formula": "CH3", "series": "Only the coverage changes.", "face": "Ru(10-11)", "about": "Part of a network of reactions for the thermal atomic layer deposition of Ru on itself. The slab was cut from the crystal at rev-vdW-DF2's lattice (a = 2.711, c = 4.276 Å), and is 6.5 Å thick, with its lowest 50% of atoms held. In rev-vdW-DF2 its surface energy is 10% above that of the lowest face that was tried, (0001). In rev-vdW-DF2's tests of this slab with Cl, CO and an adatom, a finer k-mesh than the energies' moved an energy of adsorption by up to 0.02 eV (1.0%), a wider cell (where the site was the same) by 0.008 eV (0.4%), and more held layers by 0.09 eV (4.8%), where the percentages are of those energies' mean size.", "method": "Plane-wave PAW DFT in our DFT code. rev-vdW-DF2 made the structures and vibrations, from starts that learned potentials proposed, and r²SCAN+rVV10, optB88-vdW and RPBE are single points on those structures. optB88-vdW is close kin to rev-vdW-DF2, so their agreement shows little. RPBE has no dispersion, so it binds large fragments too weakly, to the slab and to each other. A star marks what is adsorbed. Energies are electronic, with no zero-point energy unless they say so. PET-MAD ran with D3 dispersion. The slab is Ru56, with its lowest 28 atoms held, in a cell of 0.93 nm² by 22.5 Å, with a dipole correction. Its k-mesh is 2×2 shifted for structures and 3×3 for energies, which are extrapolated from a Gaussian smearing of 0.2 eV. Each energy had a search for lower electronic states. rev-vdW-DF2's also tested for a magnet, and the other methods have spin only where it found one. Each layer is the lowest that was found with every copy whole and touching the slab, and with no atom of the slab over about 1.8 Å from its site. It has to repeat with the cell, so an order that doesn't fit is missed. Copies may not come within bonding distance, of about 1.25 single bonds, except by metal, Si or B atoms, or as bare P. Nothing here tests a layer against breaking up, or against a compound of the film.", "known_errors": ["Against 9 binding energies of H, O and small molecules on Ru, Rh and Ir, derived from measurements, the mean absolute error was 0.33 eV (29% of the mean size) in rev-vdW-DF2, 0.49 (43%) in r²SCAN+rVV10, 0.33 (29%) in optB88-vdW and 0.29 (25%) in RPBE. In rev-vdW-DF2, all of them were too strong. RPBE's error is mostly that of NH₃ and two alkanes, which it binds too weakly or not at all. In rev-vdW-DF2, 7 differences between them of over 0.2 eV (0.61 on average) were 25% off, and 100% had the right sign. So rev-vdW-DF2 missed our pass mark (0.2 eV and 25%, with differences under 50% off and 85% right in sign). Trends between faces are barely tested. No measured case had a halogen, a precursor or a large ligand, or was on Mo or a compound.", "Against the 7 densest layers seen in vacuum on Ru and Rh, the mean absolute error was 0.10 of a layer (17% of the mean size) in rev-vdW-DF2, 0.14 (23%) in r²SCAN+rVV10, 0.10 (17%) in optB88-vdW and 0.08 (14%) in RPBE. Ours end where one more molecule binds by under 30 kT, partly at assumed temperatures, and Cl's and Br's were 56% and 31% too dense in rev-vdW-DF2, though slow sticking may limit the measured ones. Against 2 measured falls of binding with coverage on Ru, the mean absolute error was 0.18 eV (41% of the mean size) in rev-vdW-DF2, 0.15 (34%) in r²SCAN+rVV10, 0.18 (40%) in optB88-vdW and 0.07 (16%) in RPBE. So rev-vdW-DF2 met our pass mark (20% in the layers, and 0.2 eV and 50% in the falls). No measured case was of a large ligand, or on Mo or a compound.", "For 42 random fragments and faces, a search twice as long from another seed differed by 0.010 eV a copy on average over 216 counts (4% of their mean change with coverage), and 0.24 at worst, where no atom of the slab had moved by over 0.8 Å. Where one had, it was 0.037 eV a copy on average over 69 counts (11% of their mean change with coverage), and 0.23 at worst.", "In 54 random cases with no spin in the narrower cells, VASP's r²SCAN+rVV10 gave the changes in a copy's mean energy with coverage within 0.011 eV of this program's on average (2.4% of their mean size), and 0.05 eV at worst."], "search": "At each count the learned potential PET-MAD began 80 to 112 relaxations, of ordered and random arrangements and of changes to the lowest. Another learned potential also ranked the lowest, with short anneals. DFT relaxed up to 5 of each count, and a lower one may exist.", "reaction": "CH3(g) → CH3*", "how_to_read": "A further copy's energy is the mean for those added since the row before. Structures have z from the clean slab's highest atom, and leave out H. Distances between copies leave out H. Only the last listed copy vibrates, with everything else still, and it needn't be a typical one.", "clean_face_in_rev-vdW-DF2": {"sides_Å": [[9.76, 0.0], [-4.88, 9.49]], "repeats_of_its_smallest_cell": 7, "work_function_eV": 5.2, "highest_atoms_Å": "Ru 1.23 8.14 -2.28; Ru 1.23 5.43 -2.28; Ru 6.10 6.79 -2.28; Ru 1.23 2.72 -2.28; Ru 6.10 4.07 -2.28; Ru 1.23 0.01 -2.28; Ru 6.10 1.36 -2.28; Ru 3.48 6.78 -1.94; Ru 3.48 4.07 -1.94; Ru -1.40 5.43 -1.94; Ru 3.48 1.36 -1.94; Ru -1.40 2.72 -1.94; Ru -1.40 8.14 -1.94; Ru 8.35 0.00 -1.94; Ru 0.13 6.78 -0.28; Ru 0.13 4.07 -0.28; Ru 5.01 5.43 -0.28; Ru 0.13 1.36 -0.29; Ru 5.01 2.72 -0.28; Ru 5.01 8.14 -0.29; Ru 5.01 0.01 -0.28; Ru 2.35 8.14 0.00; Ru 2.35 5.43 0.00; Ru -2.53 6.78 0.00; Ru 2.35 2.72 0.00; Ru 7.22 4.07 0.00; Ru 2.35 0.01 0.00; Ru 7.22 1.36 0.00"}, "layers": [{"copies": 1, "per_nm²": 1.1, "each_further_copy_eV": {"rev-vdW-DF2": -2.65, "r²SCAN+rVV10": -2.66, "optB88-vdW": -2.5, "RPBE": -1.96, "range": "0.70 eV, 29% of their mean size (0.16 eV without RPBE)", "signs": "agree"}, "in_rev-vdW-DF2": {"copies_by_their_bonds": {"C to 3 Ru": 1}, "bonds_to_the_slab_Å": {"C–Ru": "2.25 to 2.28"}, "mean_bader_charge_e": -0.29, "work_function_eV": 4.8, "largest_move_of_a_slab_atom_Å": 0.04, "the_last_copy's_wavenumbers_cm-1": "219 242 354 388 434 527 1193 1231 1304 2625 2664 2819", "structure_Å": "C 1.45 9.50 1.58"}}, {"copies": 3, "per_nm²": 3.2, "each_further_copy_eV": {"rev-vdW-DF2": -2.62, "r²SCAN+rVV10": -2.62, "optB88-vdW": -2.46, "RPBE": -1.91, "range": "0.71 eV, 30% of their mean size (0.16 eV without RPBE)", "signs": "agree"}, "mean_of_all_copies_eV": {"rev-vdW-DF2": -2.63, "r²SCAN+rVV10": -2.63, "optB88-vdW": -2.47, "RPBE": -1.92}, "in_rev-vdW-DF2": {"copies_by_their_bonds": {"C to 3 Ru": 3}, "bonds_to_the_slab_Å": {"C–Ru": "2.25 to 2.28"}, "to_the_nearest_other_copy_Å": "5.07 to 5.43", "mean_bader_charge_e": -0.32, "work_function_eV": 4.12, "largest_move_of_a_slab_atom_Å": 0.04, "the_last_copy's_wavenumbers_cm-1": "219 241 360 388 442 527 1182 1230 1302 2614 2659 2809", "structure_Å": "C -3.41 8.14 1.58; C 6.33 2.71 1.58; C 1.45 4.09 1.58"}}, {"copies": 5, "per_nm²": 5.4, "each_further_copy_eV": {"rev-vdW-DF2": -2.18, "r²SCAN+rVV10": -2.14, "optB88-vdW": -2.09, "RPBE": -1.46, "range": "0.72 eV, 37% of their mean size (0.09 eV without RPBE)", "signs": "agree"}, "mean_of_all_copies_eV": {"rev-vdW-DF2": -2.45, "r²SCAN+rVV10": -2.43, "optB88-vdW": -2.32, "RPBE": -1.74}, "in_rev-vdW-DF2": {"copies_by_their_bonds": {"C to 3 Ru": 4, "C to 2 Ru; H to 1 Ru": 1}, "bonds_to_the_slab_Å": {"C–Ru": "2.14 to 2.37", "H–Ru": "1.96"}, "to_the_nearest_other_copy_Å": "3.77 to 4.09", "mean_bader_charge_e": -0.33, "work_function_eV": 3.82, "largest_move_of_a_slab_atom_Å": 0.1, "the_last_copy_is_bonded": "C to 3 Ru", "the_last_copy's_wavenumbers_cm-1": "195 213 344 398 415 470 1138 1279 1287 2694 2741 2758", "structure_Å": "C -4.21 9.48 1.53; C 6.32 5.44 1.57; C 6.32 -0.01 1.57; C 3.72 2.71 1.77; C 0.67 5.43 1.54"}}, {"copies": 7, "per_nm²": 7.6, "each_further_copy_eV": {"rev-vdW-DF2": -1.86, "r²SCAN+rVV10": -1.78, "optB88-vdW": -1.84, "RPBE": -1.15, "range": "0.71 eV, 43% of their mean size (0.08 eV without RPBE)", "signs": "agree"}, "mean_of_all_copies_eV": {"rev-vdW-DF2": -2.28, "r²SCAN+rVV10": -2.25, "optB88-vdW": -2.18, "RPBE": -1.57}, "in_rev-vdW-DF2": {"copies_by_their_bonds": {"C to 3 Ru": 3, "C to 2 Ru; H to 1 Ru": 3, "C to 1 Ru": 1}, "bonds_to_the_slab_Å": {"C–Ru": "2.14 to 2.38", "H–Ru": "1.91 to 1.94"}, "to_the_nearest_other_copy_Å": "2.85 to 3.50", "mean_bader_charge_e": -0.31, "work_function_eV": 3.92, "largest_move_of_a_slab_atom_Å": 0.22, "the_last_copy_is_bonded": "C to 2 Ru; H to 1 Ru", "the_last_copy's_wavenumbers_cm-1": "246 276 389 431 617 741 1244 1279 1442 2371 2954 3013", "structure_Å": "C 2.40 2.71 2.20; C 1.47 6.75 1.57; C -3.44 8.12 1.57; C 5.48 4.18 1.56; C 5.89 0.67 1.79; C -1.06 4.33 1.75; C 8.71 1.08 1.76"}}, {"copies": 8, "per_nm²": 8.6, "each_further_copy_eV": {"rev-vdW-DF2": -1.44, "r²SCAN+rVV10": -1.4, "optB88-vdW": -1.36, "RPBE": -0.53, "range": "0.91 eV, 77% of their mean size (0.08 eV without RPBE)", "signs": "agree"}, "mean_of_all_copies_eV": {"rev-vdW-DF2": -2.18, "r²SCAN+rVV10": -2.14, "optB88-vdW": -2.08, "RPBE": -1.44}, "in_rev-vdW-DF2": {"copies_by_their_bonds": {"C to 2 Ru; H to 1 Ru": 6, "C to 3 Ru": 1, "C to 2 Ru": 1}, "bonds_to_the_slab_Å": {"C–Ru": "2.13 to 2.48", "H–Ru": "1.90 to 2.00"}, "to_the_nearest_other_copy_Å": "2.83 to 3.36", "mean_bader_charge_e": -0.3, "work_function_eV": 3.79, "largest_move_of_a_slab_atom_Å": 0.18, "the_last_copy_is_bonded": "C to 2 Ru; H to 1 Ru", "the_last_copy's_wavenumbers_cm-1": "200 263 313 382 512 670 1226 1261 1396 2488 2976 3037", "structure_Å": "C -0.95 1.32 1.73; C 1.17 4.38 1.71; C -3.75 7.77 1.73; C 3.80 5.41 1.77; C -1.13 6.68 1.78; C 6.17 3.02 1.64; C 2.75 1.42 1.87; C 1.12 9.09 1.69"}}, {"copies": 9, "per_nm²": 9.7, "each_further_copy_eV": {"rev-vdW-DF2": -1.64, "r²SCAN+rVV10": -1.49, "optB88-vdW": -1.68, "RPBE": -0.86, "range": "0.82 eV, 58% of their mean size (0.19 eV without RPBE)", "signs": "agree"}, "mean_of_all_copies_eV": {"rev-vdW-DF2": -2.12, "r²SCAN+rVV10": -2.07, "optB88-vdW": -2.03, "RPBE": -1.38}, "in_rev-vdW-DF2": {"copies_by_their_bonds": {"C to 2 Ru; H to 1 Ru": 5, "C to 1 Ru": 2, "C to 2 Ru": 1, "C to 3 Ru; H to 1 Ru (×2)": 1}, "bonds_to_the_slab_Å": {"C–Ru": "2.12 to 2.44", "H–Ru": "1.88 to 2.01"}, "to_the_nearest_other_copy_Å": "2.81 to 3.25", "mean_bader_charge_e": -0.28, "work_function_eV": 4.17, "largest_move_of_a_slab_atom_Å": 0.21, "the_last_copy_is_bonded": "C to 2 Ru; H to 1 Ru", "the_last_copy's_wavenumbers_cm-1": "246 287 393 410 599 746 1255 1277 1433 2439 2971 3041", "structure_Å": "C 3.87 2.49 1.74; C -1.01 4.31 1.73; C -2.43 7.99 1.87; C 4.20 8.15 1.70; C 2.25 5.40 2.22; C 7.12 1.40 2.21; C 1.11 1.85 1.76; C 0.70 8.14 1.45; C 6.01 4.93 1.76"}}, {"copies": 10, "per_nm²": 10.8, "each_further_copy_eV": {"rev-vdW-DF2": 0.22, "r²SCAN+rVV10": 0.44, "optB88-vdW": 0.21, "RPBE": 1.09, "range": "0.88 eV, 180% of their mean size (0.23 eV without RPBE)", "signs": "agree"}, "mean_of_all_copies_eV": {"rev-vdW-DF2": -1.88, "r²SCAN+rVV10": -1.82, "optB88-vdW": -1.81, "RPBE": -1.13}, "in_rev-vdW-DF2": {"copies_by_their_bonds": {"C to 1 Ru": 5, "C to 2 Ru; H to 1 Ru": 2, "C to 3 Ru; H to 1 Ru (×2)": 1, "C to 2 Ru": 1, "C to 3 Ru": 1}, "bonds_to_the_slab_Å": {"C–Ru": "2.10 to 2.53", "H–Ru": "1.80 to 1.94"}, "to_the_nearest_other_copy_Å": "2.55 to 3.00", "mean_bader_charge_e": -0.26, "work_function_eV": 4.48, "largest_move_of_a_slab_atom_Å": 0.31, "the_last_copy_is_bonded": "C to 3 Ru", "the_last_copy's_wavenumbers_cm-1": "262 327 370 390 473 535 1156 1268 1312 2743 2811 2979", "structure_Å": "C -2.69 6.89 2.20; C 0.72 5.46 1.42; C 4.02 2.79 1.71; C 6.93 1.33 2.18; C 1.55 2.69 2.30; C -1.01 9.24 1.66; C 4.33 5.71 1.65; C -2.01 4.09 2.17; C 2.25 7.92 2.18; C 0.50 0.00 1.48"}}, {"copies": 11, "per_nm²": 11.9, "each_further_copy_eV": {"rev-vdW-DF2": 0.83, "r²SCAN+rVV10": 0.91, "optB88-vdW": 0.95, "RPBE": 1.77, "range": "0.94 eV, 84% of their mean size (0.12 eV without RPBE)", "signs": "agree"}, "mean_of_all_copies_eV": {"rev-vdW-DF2": -1.64, "r²SCAN+rVV10": -1.57, "optB88-vdW": -1.56, "RPBE": -0.87}, "in_rev-vdW-DF2": {"copies_by_their_bonds": {"C to 2 Ru; H to 1 Ru": 6, "C to 1 Ru": 5}, "bonds_to_the_slab_Å": {"C–Ru": "2.06 to 2.44", "H–Ru": "1.79 to 2.00"}, "to_the_nearest_other_copy_Å": "2.57 to 2.91", "mean_bader_charge_e": -0.25, "work_function_eV": 4.34, "largest_move_of_a_slab_atom_Å": 0.41, "the_last_copy_is_bonded": "C to 1 Ru", "the_last_copy's_wavenumbers_cm-1": "318 327 401 512 663 797 1189 1439 1466 2965 3064 3148", "structure_Å": "C -1.13 4.12 1.70; C 5.84 2.18 1.71; C 1.20 0.53 1.72; C 4.00 7.76 1.63; C 1.64 8.44 2.42; C 3.76 0.10 1.66; C 5.35 5.04 1.68; C 2.53 3.22 2.18; C -2.24 6.89 2.23; C 1.26 5.79 1.69; C 8.16 1.38 2.48"}}, {"copies": 12, "per_nm²": 13.0, "each_further_copy_eV": {"rev-vdW-DF2": 0.55, "r²SCAN+rVV10": 0.69, "optB88-vdW": 0.83, "RPBE": 1.38, "range": "0.83 eV, 96% of their mean size (0.28 eV without RPBE)", "signs": "agree"}, "mean_of_all_copies_eV": {"rev-vdW-DF2": -1.46, "r²SCAN+rVV10": -1.38, "optB88-vdW": -1.36, "RPBE": -0.68}, "in_rev-vdW-DF2": {"copies_by_their_bonds": {"C to 2 Ru; H to 1 Ru": 8, "C to 1 Ru": 3, "C to 3 Ru; H to 1 Ru (×2)": 1}, "bonds_to_the_slab_Å": {"C–Ru": "2.07 to 2.49", "H–Ru": "1.77 to 1.94"}, "to_the_nearest_other_copy_Å": "2.49 to 2.76", "mean_bader_charge_e": -0.25, "work_function_eV": 4.05, "largest_move_of_a_slab_atom_Å": 0.71, "the_last_copy_is_bonded": "C to 1 Ru", "the_last_copy's_wavenumbers_cm-1": "295 349 377 407 734 789 1208 1421 1441 2945 3006 3089", "structure_Å": "C 5.44 4.10 1.33; C 0.95 4.32 1.67; C 3.00 8.33 2.60; C 5.73 7.28 1.58; C 2.95 1.85 1.97; C 0.81 7.37 1.68; C -2.01 5.43 1.91; C 5.84 0.86 1.63; C 7.77 2.80 1.99; C -1.77 8.95 2.74; C 0.38 0.88 1.66; C 3.08 5.29 2.53"}}], "denser_layers": "With 13 copies DFT's relaxations left no such layer: a copy broke up (5 starts); two copies came within bonding distance (2 starts). Beyond 10 in the cell further copies are unbound against CH3(g) in every method, so those rows are forced packings. A real layer may saturate well before that.", "lower_structures": ["In rev-vdW-DF2, with 11 in the cell, a start in which a copy broke up ended 0.25 eV a cell lower, so that layer is at best metastable.", "In rev-vdW-DF2, with 12 in the cell, a start in which a copy broke up ended 0.14 eV a cell lower, so that layer is at best metastable."], "whether_the_methods_agree_on_further_copies": {"margin_eV": 0.05, "on_each_member's_sign": {"agree": 9, "disagree": 0}, "on_each_pair's_order": {"agree": 35, "disagree": 0, "too_close_to_tell": 1}}, "run_times": ["a search for a fragment's layers with the learned potential PET-MAD (112 atoms): 3,058 s on 16 vCPUs (Intel Xeon).", "anneals by molecular dynamics, and relaxations with a learned potential, and not DFT, 10 runs (60 to 108 atoms): 80 to 150 s each on one shared H100.", "relaxations with a learned potential, and not DFT, 10 runs (60 to 108 atoms): 1 to 4 s each on one shared H100.", "rev-vdW-DF2 relaxation of a slab in our DFT code, 46 runs (56 to 108 atoms): 27 to 604 s each on 16 vCPUs (AMD EPYC, Intel Xeon).", "rev-vdW-DF2 single point on a slab in our DFT code, with a search for lower electronic states, 11 runs (56 to 104 atoms): 19 to 1,028 s each on 16 vCPUs (AMD EPYC, Intel Xeon).", "r²SCAN+rVV10 single point on a slab in our DFT code, with a search for lower electronic states, 10 runs (56 to 104 atoms): 113 to 871 s each on 16 vCPUs (AMD EPYC, Intel Xeon).", "optB88-vdW single point on a slab in our DFT code, with a search for lower electronic states, 10 runs (56 to 104 atoms): 38 to 131 s each on 16 vCPUs (AMD EPYC, Intel Xeon).", "RPBE single point on a slab in our DFT code, with a search for lower electronic states, 10 runs (56 to 104 atoms): 29 to 204 s each on 16 vCPUs (AMD EPYC, Intel Xeon).", "rev-vdW-DF2 force constants of an adsorbate by finite differences in our DFT code, 9 runs (60 to 104 atoms): 252 to 980 s each on 16 vCPUs (AMD EPYC, Intel Xeon)."]}